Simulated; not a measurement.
{"formula": "La4ScAg3", "space_group": "Pmmm", "property": "Bader charges", "method": {"name": "r²SCAN, with Bader's analysis of the density", "program": "our DFT code", "known_error": "In our tests on over 100 crystals, our DFT code's and VASP's mean charges of an element differed by 0.01 e in the median, and by about 0.3 e at most, in perchlorates, where our DFT code's match a calculation with all the electrons."}, "notes": ["Sites are numbered by element in the order of the structure's list, and are given only where an element's atoms differ by 0.05 e or more.", "A Bader charge is not an oxidation state: in a salt it's usually smaller, and in an alloy it also counts how the atoms share the space.", "Our own script averages the atoms' charges, and gives any maximum of the density on a bond between two like atoms of a non-metal or metalloid to those atoms.", "Electrons between the atoms, as in an electride, count as an atom's unless the density has a maximum there."], "caution": "The crystal's structure or ground state is in some doubt; see the notes after the results.", "structure": {"cell": {"a": 3.712, "b": 5.507, "c": 11.132}, "sites": [["La", "1a", 0, 0, 0], ["La", "1c", 0, 0, 0.5], ["La", "2r", 0, 0.5, 0.2612], ["Sc", "1f", 0.5, 0.5, 0], ["Ag", "1h", 0.5, 0.5, 0.5], ["Ag", "2s", 0.5, 0, 0.236]], "relaxed_in": "r²SCAN", "starting_structure": "a calculated one from the Alexandria database"}, "values": {"mean_charges_e": {"La": 1.0, "Sc": 0.1, "Ag": -1.36}, "charges_of_unlike_sites_e": {"La1": 0.62, "La2": 1.27, "La3": 1.05, "Ag1": -1.32, "Ag2": -1.39}, "mean_basin_volumes_Å3": {"La": 27.1, "Sc": 24.7, "Ag": 31.5}}, "ground_state": {"method": "r²SCAN", "program": "our DFT code", "energy_above_hull_meV_per_atom": 56, "magnetic_order": "ferromagnetic"}, "notes_on_the_results": {"notes": ["The remaining notes are on the crystal's structure and ground state.", "DFT often gives a metal weak moments that the real one lacks, so this one's may not be real."]}, "run_times": {"this_property": ["Our DFT code, r²SCAN single point with Bader charges (8 atoms, 420 k-points, spin-polarised): 56 s on 16 vCPUs (AMD EPYC)."]}}